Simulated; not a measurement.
{"formula": "ReB4", "space_group": "P6_3/mmc", "property": "a first look at the mean thermal expansion and, from orthorhombic up, each axis's", "method": {"name": "quasi-harmonic phonons in a learned potential, starting from the crystal as relaxed in r²SCAN", "program": "the learned potential PET-OMAD", "settings": {"potential": "PET-OMAD"}, "run_in": "PET-OMAD", "by_quantity": ["bulk modulus: PET-OMAD, Reuss's bound at 300 K, on a structure that the potential relaxed and DFT didn't", "Grüneisen parameter: PET-OMAD, quasi-harmonic to first order, on a structure that the potential relaxed and DFT didn't, at 300 K", "heat capacity: PET-OMAD, quasi-harmonic to first order, at constant pressure, on a structure that the potential relaxed and DFT didn't, at 300 K", "linear thermal expansion: PET-OMAD, quasi-harmonic to first order, on a structure that the potential relaxed and DFT didn't, at 300 K; a mean over directions", "mean linear thermal expansion: PET-OMAD, quasi-harmonic to first order, on a structure that the potential relaxed and DFT didn't; a mean over directions"], "in_general": "The potential, not DFT, relaxes the crystal, whose phonons are calculated with it pulled and pushed. Grüneisen's relation gives the expansion, at the volume of 0 K. A potential's phonons can change erratically with strain. Which axis expands most is often wrong. The potential gives the forces and stresses. Our own scripts relax the crystal and take its compliance and force constants by finite differences, phonopy interpolates those, and the scripts sum over the modes.", "caveats": ["The phonons are on a dense mesh, with the crystal pulled and pushed a little. The axes are those of its cell in P6_3/mmc, with a = 2.92 and c = 10.75 Å. The values along them are very unsure: the length of our pulls alone can part two equivalent directions by 10 × 10⁻⁶/K, as it did when hcp Zr was treated as orthorhombic.", "In our test PET-OMAD ranked the axes rightly for only 11 of 22 crystals. It leaves out electrons, spins, defects, melting and other changes of phase, and any anharmonicity beyond the modes' shift with strain.", "This first-order formula was chosen here over the full quasi-harmonic one because it matched measured expansions better, and this crystal may have been among those compared."]}, "notes": ["Thermal expansion, quasi-harmonic to first order, in the learned potential PET-OMAD, which learned PBEsol. The potential itself relaxed the crystal, to 7.96 Å³ per atom, and every value here is for that structure, which DFT didn't relax. The phonons are on a dense mesh, with the crystal pulled and pushed a little. The axes are those of its cell in P6_3/mmc, with a = 2.92 and c = 10.75 Å. The values along them are very unsure: the length of our pulls alone can part two equivalent directions by 10 × 10⁻⁶/K, as it did when hcp Zr was treated as orthorhombic. In our test PET-OMAD ranked the axes rightly for only 11 of 22 crystals. It leaves out electrons, spins, defects, melting and other changes of phase, and any anharmonicity beyond the modes' shift with strain."], "values": {"mean_linear_thermal_expansion_at_300_K_by_a_learned_potential_in_10⁻⁶/K": 6.6, "mean_linear_thermal_expansion_from_300_to_1000_K_by_a_learned_potential_in_10⁻⁶/K": 9.2, "mean_Grüneisen_parameter_at_300_K_by_a_learned_potential": 1.64, "thermal_pressure_coefficient_at_300_K_by_a_learned_potential_in_MPa/K": 5.14, "Reuss_bulk_modulus_at_300_K_by_a_learned_potential_in_GPa": "257.2 (and 273.5 at 0 K without vibrations)", "heat_capacity_at_constant_pressure_at_300_K_by_a_learned_potential_in_J/(K·mol_of_atoms)": 15.3, "thermal_expansion_along_a_at_300_K_by_a_learned_potential_in_10⁻⁶/K": 8.4, "thermal_expansion_along_b_at_300_K_by_a_learned_potential_in_10⁻⁶/K": 8.4, "thermal_expansion_along_c_at_300_K_by_a_learned_potential_in_10⁻⁶/K": 3.0}, "structure": {"cell": {"a": 2.929, "c": 10.779}, "sites": [["Re", "2c", "1/3", "2/3", 0.25], ["B", "4f", "1/3", "2/3", 0.0418], ["B", "4f", "1/3", "2/3", 0.6155]], "relaxed_in": "r²SCAN", "starting_structure": "a guess, made by putting its elements into the structure of WB4 from the Open Quantum Materials Database"}, "notes_on_the_results": {"notes": ["At 300 K the mean linear coefficient is 6.6 × 10⁻⁶/K: 8.4 across c and 3.0 along c. The mean coefficient is 1.6 at 100 K, 4.3 at 200 K, 8.0 at 400 K, 8.8 at 500 K, 9.7 at 700 K, 10.2 at 1000 K and 10.4 at 1300 K, and averages 9.2 from 300 to 1000 K. The modes and the stiffness are kept as at 0 K, so a real crystal's coefficient usually rises further when hot.", "At 300 K the coefficient is the mean Grüneisen parameter, 1.64, times the heat capacity, 3.13 J/(K cm³), over three times the bulk modulus, 260.4 GPa by Reuss's bound, all at the volume that zero-point motion gives at 0 K. The first two multiply to the thermal pressure coefficient, by which the pressure rises at fixed volume: 5.14 MPa/K.", "The lowest third of the modes, at 263 cm⁻¹ on average and with 59% of their kinetic energy on Re, have a Grüneisen parameter of 1.57, and add 3.0 × 10⁻⁶/K to the mean coefficient. For the middle third (546 cm⁻¹, 99% on B) those are 1.72 and 2.2, and for the highest (750 cm⁻¹, 100% on B) 1.68 and 1.4.", "If the cell were held, the thermal pressure would grow by 5.12 across c and 5.27 along c, in MPa/K. The compliances that turn that into strain, at the volume of 0 K, are S₁₁ + S₁₂ = 2.04, S₁₃ = −0.39 and S₃₃ = 1.33 per TPa.", "Zero-point motion changes the static crystal's volume by +1.18%, and warming to 300 K by a further +0.27%. That takes the bulk modulus from the static crystal's 273.5 GPa to 257.2. The heat capacity at 300 K is 15.2 J/(K·mol of atoms) at constant volume, and 15.3 at constant pressure."]}, "run_times": {"this_calculation": ["The learned potential PET-OMAD, relaxation (10 atoms): 9 s on 4 vCPUs (AMD EPYC).", "The learned potential PET-OMAD, relaxation, and quasi-harmonic phonons in supercells (10-atom unit cell): 2.4 min on 4 vCPUs (AMD EPYC).", "Together these used 10 vCPU-minutes."]}}